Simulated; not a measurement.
{"step": "CoCl2* → CoCl* + Cl*", "covered_by": "Co*, 16 in the cell, or 17.6 a nm²", "face": "CoAl(110)", "about": "Part of a network of reactions for the thermal atomic layer deposition of CoAl on itself. The slab was cut from the crystal at rev-vdW-DF2's lattice (a = 2.839 Å), and is 6.2 Å thick, with its lowest 50% of atoms held and Al and Co outermost. It's the face that NiAl and RhAl have lowest in rev-vdW-DF2, and its surface energy is 5% above that of CoAl's own lowest, (210), at the middle of the film's range of chemical potentials. In rev-vdW-DF2's tests of this slab with Cl, CO and an adatom, a finer k-mesh than the energies' moved an energy of adsorption by up to 0.02 eV (0.8%), a wider cell (where the site was the same) by 0.006 eV (0.3%), and more held layers by 0.04 eV (1.9%), where the percentages are of those energies' mean size. The clean slab has no moment in rev-vdW-DF2, but r²SCAN+rVV10 has a magnetic state that is 41 meV an atom lower, which isn't used.", "method": "Plane-wave PAW DFT in our DFT code. rev-vdW-DF2 made the structures and vibrations, from starts that learned potentials proposed, and r²SCAN+rVV10, optB88-vdW and RPBE are single points on those structures. optB88-vdW is close kin to rev-vdW-DF2, so their agreement shows little. RPBE has no dispersion, so it binds large fragments too weakly, to the slab and to each other. A star marks what is adsorbed. Energies are electronic, with no zero-point energy unless they say so. PET-MAD ran with D3 dispersion. The slab is Al32Co32, with its lowest 32 atoms held, in a cell of 0.91 nm² by 22.5 Å, with a dipole correction. Its k-mesh is 2×2 shifted for structures and 3×3 shifted for energies, which are extrapolated from a Gaussian smearing of 0.2 eV. Each energy had a search for lower electronic states. rev-vdW-DF2's also tested for a magnet, and the other methods have spin only where it found one. In a bond or a structure the slab's atoms are marked (s) and the layer's (l), and z is from the slab's highest atom under the layer alone. Atoms count as bonded within 1.22 times the sum of their covalent radii plus 0.1 Å, and hollows of different stacking aren't told apart. Wavenumbers are with the slab held still, so by the reduced mass the stretch of a bond to one of its atoms is too low, by up to about half where that atom is much the lighter. The layer is held still too, so the stretch of a heavy atom's bond to one of its light atoms can be several times too low. The layer serves as the surface. Its atoms stay near their places in the lowest arrangement found in which all touch the slab, and none of the slab's moves by over about 1.8 Å. Each energy is taken against that layer alone. Whatever the equation names is added to the whole layer. Whether such a layer would form, or last at a process's temperature, isn't tested here. Each reactant and product is at its lowest found, in a cell of its own with the whole layer.", "the_layer_alone_in_rev-vdW-DF2": {"copies_by_their_bonds": {"Co to 2 Al and 2 Co": 16}, "contacts_of_bonding_length_between_copies": {"Co–Co": 32}}, "search": "The learned potential PET-MAD began 18 scans and 40 guesses with the bonds half made, and refined the lowest. DFT tried 3 of its lowest paths, and a lower one may exist. Moves between sites are taken to be faster than the step.", "known_errors": ["Against 15 barriers of small molecules on Ru, Rh, Ir and NiAl, derived from measurements (three are those of functionals that match molecular beams, one of them RPBE), the mean absolute error was 0.41 eV (46% of the mean size) in rev-vdW-DF2, 0.50 (55%) in r²SCAN+rVV10, 0.35 (39%) in optB88-vdW and 0.16 (18%) in RPBE. On average rev-vdW-DF2 put the 7 from the gas 0.56 eV (77%) too low, the 5 splittings on the surface 0.29 eV (31%) too low and the 3 recombinations 0.28 eV (22%) too high. In rev-vdW-DF2, 29 differences between them of over 0.2 eV (0.87 on average) were 58% off, and 86% had the right sign. So rev-vdW-DF2 missed our pass mark (0.2 eV and 25%, with differences under 50% off and 85% right in sign). RPBE met it. Trends between faces are barely tested. No measured case had a halogen, a precursor or a large ligand, or was on Mo or a silicide.", "In all 26 whole reactions that were checked against tabulated enthalpies (of metal halides, carbonyls and RuO₄), all four methods put the way from the gaseous precursor to the film too far uphill, by a mean 1.6 to 1.9 eV a molecule (47% to 57% of the mean size). Their spread doesn't show this error, and how it's shared among the steps is unknown.", "That check is of clean faces. Among spectators only two values were checked, water's binding among O on Ru and CO's barrier to burning among O on Rh (with 0.44 of a layer, against the measured 0.5), and the mean absolute error was 0.18 eV (20% of the mean size) in rev-vdW-DF2, 0.33 (37%) in r²SCAN+rVV10, 0.18 (21%) in optB88-vdW and 0.27 (30%) in RPBE. These are too few for a pass.", "A lower arrangement may exist. A fragment that is no step's reactant has seldom had such a start.", "Of 161 random states and tops on covered faces, a search twice as long from another seed found one lower by over 0.1 eV for 29 (18%), by 1.12 eV at most, and only a higher one for 25. It found one for 1 of the 2 that had none.", "In 14 random cases with no spin in the narrower cells, VASP's r²SCAN+rVV10 gave the saddles' heights over their two ends within 0.008 eV of this program's on average (1.0% of their mean size), and 0.04 eV at worst."], "outcome": "The top is a saddle that was converged on DFT's forces, with a negative curvature along its mode. DFT relaxations from its two sides gave the structures before and after it. Those could stop at 0.05 eV/Å, so either may be a shelf and no true minimum.", "top_above_the_reactants_eV": {"covered": {"rev-vdW-DF2": 0.33, "r²SCAN+rVV10": 0.23, "optB88-vdW": 0.35, "RPBE": 0.46, "range": "0.23 eV, 67% of their mean size (0.12 eV without RPBE)"}}, "top_above_the_free_molecule_eV": {"covered": {"rev-vdW-DF2": -3.6, "optB88-vdW": -3.47, "RPBE": -1.95, "range": "1.65 eV, 55% of their mean size (0.13 eV without RPBE)", "signs": "agree"}, "clean": {"rev-vdW-DF2": -2.99, "optB88-vdW": -2.92, "RPBE": -1.96}}, "top_above_the_products_eV": {"covered": {"rev-vdW-DF2": 0.55, "r²SCAN+rVV10": 0.58, "optB88-vdW": 0.55, "RPBE": 0.59, "range": "0.04 eV, 7% of their mean size (0.03 eV without RPBE)"}, "clean": {"rev-vdW-DF2": 0.59, "r²SCAN+rVV10": 0.67, "optB88-vdW": 0.57, "RPBE": 0.61}}, "reaction_energy_eV": {"covered": {"rev-vdW-DF2": -0.22, "r²SCAN+rVV10": -0.35, "optB88-vdW": -0.21, "RPBE": -0.12, "range": "0.23 eV, 102% of their mean size (0.14 eV without RPBE)", "signs": "agree"}}, "rise_of_the_top_from_the_clean_face_eV": {"rev-vdW-DF2": -0.6, "optB88-vdW": -0.55, "RPBE": 0.0, "range": "0.60 eV, 157% of their mean size (0.05 eV without RPBE)", "signs": "too near zero to tell"}, "rates": {"about": "By transition-state theory, at kT/h over the highest in free energy of the top and the two sides, with no tunnelling, diffusion or count of equivalent paths. Where two fragments meet, a constant is per site, and is to be multiplied by both coverages. The adsorbate's atoms vibrate harmonically on a rigid slab, with imaginary modes and those under 50 cm⁻¹ raised to that, which understates the entropy of what is loosely bound. They leave out the layer's own vibrations and the entropy of its arrangements.", "°C": [200, 300, 400], "forward": {"rev-vdW-DF2_zero_point_change_to_the_top_eV": -0.02, "rev-vdW-DF2_prefactor_over_the_top_at_300_°C_per_s": "3.5e+12", "log10_rate_constant_per_s": {"rev-vdW-DF2": [9.2, 9.8, 10.2], "r²SCAN+rVV10": [10.3, 10.7, 11.0], "optB88-vdW": [9.0, 9.7, 10.1], "RPBE": [7.8, 8.6, 9.2], "range": [2.5, 2.1, 1.8], "range_without_RPBE": [1.3, 1.0, 0.9]}}, "backward": {"rev-vdW-DF2_zero_point_change_to_the_top_eV": -0.02, "rev-vdW-DF2_prefactor_over_the_top_at_300_°C_per_s": "6.8e+12", "log10_rate_constant_per_s": {"rev-vdW-DF2": [7.1, 8.1, 8.9], "r²SCAN+rVV10": [6.9, 7.9, 8.7], "optB88-vdW": [7.1, 8.1, 8.9], "RPBE": [6.7, 7.8, 8.6], "range": [0.4, 0.3, 0.3], "range_without_RPBE": [0.2, 0.2, 0.2]}}, "from_the_gas": {"about": "Of an ideal gas that is trapped at every collision, and then either leaves or takes this step, on 15 sites a nm².", "collisions_per_site_and_s_at_10_Pa": [7100.0, 6400.0, 5900.0], "log10_chance_per_collision": {"rev-vdW-DF2": [0.0, 0.0, 0.0], "optB88-vdW": [0.0, 0.0, 0.0], "RPBE": [0.0, 0.0, 0.0], "range": [0.0, 0.0, 0.0], "range_without_RPBE": [0.0, 0.0, 0.0]}}}, "in_rev-vdW-DF2": {"apart": {"CoCl2*": "Co to 4 Co; Cl to 1 Co (×2)", "CoCl*": "Co to 4 Co; Cl to 1 Co", "Cl*": "Cl to 3 Co"}, "along_the_path": {"before": {"eV_against_the_top_on_the_structures_mesh": -0.01, "parting_Co1–Cl2_Å": 2.39, "bonded": "Co to 4 Co; Cl to 2 Co (×2)"}, "top": {"eV_against_the_top_on_the_structures_mesh": 0.0, "parting_Co1–Cl2_Å": 2.59, "bonded": "Co to 4 Co; Cl to 2 Co (×2)"}, "after": {"eV_against_the_top_on_the_structures_mesh": -0.16, "parting_Co1–Cl2_Å": 3.3, "bonded": "Co to 4 Co; Cl to 3 Co; Cl to 2 Co"}}, "at_the_top": {"bonds_to_the_slab_Å": {"Co1–Co(l)": [2.26, 2.26, 2.37, 2.46], "Cl2–Co(l)": [2.31, 2.34], "Cl3–Co(l)": [2.37, 2.43]}, "own_bonds_Å": {"Co1–Cl2": 2.59, "Co1–Cl3": 2.38}, "bader_charge_e": -0.74, "bader_charges_e": {"Co1": 0.3, "Cl2": -0.52, "Cl3": -0.52}, "work_function_eV": {"the_layer_alone": 5.24, "with_it": 5.03}, "moment_of_the_cell_μB": {"the_layer_alone": 33.8, "with_it": 34.83}, "wavenumbers_cm-1": "55i 66 89 101 120 153 188 212 235", "structure_Å": "Co1 0.00 0.00 3.42; Cl2 -0.79 -2.41 3.96; Cl3 1.92 1.23 4.08; Co(l) 1.50 -1.07 1.94; Co(l) 0.86 1.52 1.98; Co(l) -1.14 -1.29 1.97; Co(l) -1.67 1.17 2.04; Co(l) 0.00 -3.53 2.06; Co(l) 3.30 1.20 2.07"}}, "notes": ["The clean face's top is no saddle."], "doubts": ["Some of these results are doubtful; see the notes after them."], "notes_on_the_results": {"doubts": ["CoCl2* has a moment, but r²SCAN+rVV10 would make the whole slab a magnet. So that method ran without spin, and its energy includes rev-vdW-DF2's change with spin, of -5.02 eV.", "CoCl2* has a moment in RPBE that differs from rev-vdW-DF2's by over 2 μB, so that energy may include the slab's own magnetism.", "On PET-MAD 48 of 112 starts of CoCl2* broke up, so it may split as it lands. Its state is only the lowest that stayed whole.", "CoCl* has a moment, but r²SCAN+rVV10 would make the whole slab a magnet. So that method ran without spin, and its energy includes rev-vdW-DF2's change with spin, of -5.13 eV.", "CoCl* has a moment in RPBE that differs from rev-vdW-DF2's by over 2 μB, so that energy may include the slab's own magnetism.", "In rev-vdW-DF2 3 of 5 starts of CoCl* didn't stay as they were. The lowest of those moved an atom of the surface by 2.3 Å, 0.23 eV below the given state, which may be short-lived.", "CoCl* on the clean face has a moment, but r²SCAN+rVV10 would make the whole slab a magnet. So that method ran without spin, and its energy includes rev-vdW-DF2's change with spin, of -0.49 eV.", "CoCl* on the clean face had the program's warning on its electronic state: lower energy magnetic state.", "Cl* has a moment, but r²SCAN+rVV10 would make the whole slab a magnet. So that method ran without spin, and its energy includes rev-vdW-DF2's change with spin, of -4.87 eV.", "Cl* has a moment in RPBE that differs from rev-vdW-DF2's by over 2 μB, so that energy may include the slab's own magnetism.", "The top has a moment, but r²SCAN+rVV10 would make the whole slab a magnet. So that method ran without spin, and its energy includes rev-vdW-DF2's change with spin, of -5.03 eV.", "The top has a moment in RPBE that differs from rev-vdW-DF2's by over 2 μB, so that energy may include the slab's own magnetism.", "The layer alone has a moment, but r²SCAN+rVV10 would make the whole slab a magnet. So that method ran without spin, and its energy includes rev-vdW-DF2's change with spin, of -5.00 eV.", "The layer alone has a moment in RPBE that differs from rev-vdW-DF2's by over 2 μB, so that energy may include the slab's own magnetism.", "The clean face's top has a moment, but r²SCAN+rVV10 would make the whole slab a magnet. So that method ran without spin, and its energy includes rev-vdW-DF2's change with spin, of -0.46 eV."]}, "run_times": ["a search for a fragment's layers with the learned potential PET-MAD (85 atoms): 2,120 s on 16 vCPUs (AMD EPYC).", "anneals by molecular dynamics, and relaxations with a learned potential, and not DFT (80 atoms): 112 s on one shared H100.", "relaxations with a learned potential, and not DFT (80 atoms): 1 s on one shared H100.", "rev-vdW-DF2 relaxation of a slab in our DFT code, 5 runs (80 atoms): 155 to 210 s each on 16 vCPUs (AMD EPYC).", "rev-vdW-DF2 single point on a slab in our DFT code, with a search for lower electronic states, 5 runs (80 to 83 atoms): 47 to 766 s each on 16 vCPUs (AMD EPYC, Intel Xeon).", "a search for a fragment's poses with the learned potential PET-MAD (83 atoms): 766 s on 16 vCPUs (AMD EPYC).", "a search for a step's saddles with the learned potential PET-MAD (83 atoms): 422 s on 16 vCPUs (AMD EPYC).", "rev-vdW-DF2 search for a saddle and its ends in our DFT code, with the learned potential PET-MAD choosing the steps (83 atoms): 4,410 s on 16 vCPUs (Intel Xeon).", "r²SCAN+rVV10 single point on a slab in our DFT code, with a search for lower electronic states, 2 runs (80 to 83 atoms): 175 to 447 s each on 16 vCPUs (AMD EPYC, Intel Xeon).", "optB88-vdW single point on a slab in our DFT code, with a search for lower electronic states, 2 runs (80 to 83 atoms): 261 to 730 s each on 16 vCPUs (AMD EPYC, Intel Xeon).", "RPBE single point on a slab in our DFT code, with a search for lower electronic states, 2 runs (80 to 83 atoms): 167 to 618 s each on 16 vCPUs (AMD EPYC, Intel Xeon).", "rev-vdW-DF2 force constants of an adsorbate by finite differences in our DFT code (83 atoms): 449 s on 16 vCPUs (AMD EPYC)."]}